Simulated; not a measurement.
{"formula": "Fe2Ge3", "space_group": "R-3c", "property": "magnetic moments under pressure", "method": {"name": "r²SCAN, from cells of slightly less and more volume with the shape and atoms relaxed, at 0 K", "program": "dft", "known_error": "In our tests of r²SCAN on three strongly magnetic metals, the net moment's fall with pressure was within 12% of the measured one in two of them, but three times too small in YFe₂, and in 29 crystals whose d ln m/d ln V was 1 or more, another meta-GGA found no magnetic order in half, and typically differed by a factor of two in the rest."}, "notes": ["The remaining notes are on the crystal's structure and ground state.", "r²SCAN puts the magnetic metals Cr, Fe and Co too low in energy beside many of their compounds, so one that has been made can seem unstable, most of all where that element is among its competing phases.", "r²SCAN can give a metal moments that are too large, or that the real one lacks, and can choose the wrong order."], "caution": "Some of these results are doubtful; see the notes after them.", "values": {"log_moment_slope_with_log_volume": 2.55, "hydrostatic_bulk_modulus_GPa": 84.4}, "structure": {"cell": {"a": 5.466, "c": 18.036}, "sites": [["Fe", "12c", 0, 0, 0.1696], ["Ge", "18e", 0.3549, 0, 0.25]], "relaxed_in": "r²SCAN", "starting_structure": "a calculated one from the Open Quantum Materials Database"}, "ground_state": {"method": "r²SCAN", "program": "dft", "energy_above_hull_meV_per_atom": 243, "magnetic_order": "antiferromagnetic"}, "notes_on_the_results": {"notes": ["With 2% less and more volume (steps of 0.02 in ln V), and the shape and atoms relaxed, in the same magnetic order, the pressure changes by +1.75 and −1.62 GPa, which is a bulk modulus of 84.4 GPa. Each 1% of volume changes a by 0.38% and c by 0.23%.", "The integral of the spin density's size, which is 0.89 μB per atom, changes by −5.34% when squeezed and by +4.87% when stretched, so d ln m/d ln V is 2.55.", "Its elastic constants didn't settle whether the structure is mechanically stable, and these results are for it with its symmetry kept.", "The remaining notes are on the crystal's structure and ground state.", "Another structure of this formula, one built by analogy with a form of Ru₂Ge₃, in space group Pcca, lies 99 meV per atom below the crystal."]}, "run_times": {"this_property": ["r²SCAN relaxation in a fixed cell, 5 runs (10 atoms, 675 k-points, spin-polarised): from 34 s (1 step) to 63 s (4 steps) on 16 vCPUs (Intel Xeon), summing to 4.2 min."]}}